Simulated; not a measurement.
{"series": "Crystals of Co with 2 ligands bound by 5 C", "what_changes": "the ligands, or the crystal's form", "about": "These values are gathered from the members' own records, and the series may have further members that aren't given here. A pair of members is compared in the methods that have both. The methods disagree on it if two put it in opposite orders, each by more than any stated margin, and it's otherwise too close to tell if one is within that margin. Signs are counted likewise. A percentage is null where the mean size is within the margin. Agreement between methods doesn't show that they're right.", "quantities": [{"quantity": "the static energy of sublimation, in kJ/mol", "methods_and_checks": ["Plane-wave PAW DFT in VASP 6.6.1, at 520 eV, without spin–orbit coupling. rev-vdW-DF2 relaxed the crystal, with its cell and in its starting symmetry unless a mode at Γ proved clearly unstable, and the free molecule. r²SCAN-D4, r²SCAN+rVV10 and, in all but the dearest crystals, PBE0-D4 are single points on those structures. The compound is taken to stay this crystal and to evaporate whole: melting, other crystal forms, the loss of a ligand and decomposition weren't calculated, so a value doesn't show that it can be sublimed. In a check against measurements, rev-vdW-DF2 met our marks for enthalpies and temperatures, but missed our mark for changes between like compounds. They're mostly halides, carbonyls, cyclopentadienyls and β-diketonates, with no amide or alkoxide. Some vibrations, single points and gases' shapes were redone after its first scores. On 69 measured crystals the enthalpy's mean error was 13% in rev-vdW-DF2, 13% in r²SCAN-D4, 19% in r²SCAN+rVV10 and 11% in PBE0-D4, with biases of +8%, +3%, +17% and +3%. Part of that is the measurements', as two of one compound differ by 13% on average, in the 39 that have several. In rev-vdW-DF2 the change between 92 like pairs was off by 14 kJ/mol (81% of its mean size), with the right sign in 40 of the 53 changes of 10 kJ/mol or more. On 29, the kelvins at which a measured pressure is reached were off by 8%, 12%, 8% and 12%, in that order of methods, and the pressures by a mean 1.0, 1.6, 1.0 and 1.7 powers of ten. For the 16 metal-organics, hypothetical packings included, log10 of the calculated pressure over the measured one averaged +1.2, +1.9, +0.1 and +2.4, and 9 M(acac)3's entropies of sublimation were 12 to 20% too high, which r²SCAN+rVV10's high enthalpies offset. Hypothetical packings were off by 24% in 25 enthalpies and 15% in 6 temperatures, in rev-vdW-DF2. The worst temperature, ZrBr4's, was off by -44%."], "members": [{"member": "Co(C5H5)2 (C5H5 is c1cc[cH-]c1) in P2_1/c, hypothetical, packed as its analogue in COD 2101932", "note": "One k-point may be too few for the crystal's vibrations (its gap is 0.3 eV, and their cell has forces of up to 0.03 eV/Å), so the entropy and its lowest modes are less sure.", "rev-vdW-DF2": 83.1, "r²SCAN-D4": 75.4, "r²SCAN+rVV10": 87.1, "PBE0-D4": 74.1}, {"member": "Co(C5Me5)2 (C5Me5 is Cc1c(C)c(C)[c-](C)c1C) in Cmce, COD 2221501", "note": "The crystal has an imaginary mode, of 120i cm⁻¹, so the entropy is less sure. Free Co(C5Me5)2 has 1 mode under 15 cm⁻¹ in size. Unless it's only a group's turning, such a mode swings too far in the harmonic model, and each may overstate the pressure two to four times.", "rev-vdW-DF2": 118.3, "r²SCAN-D4": 103.5, "r²SCAN+rVV10": 122.5, "PBE0-D4": 95.7}, {"member": "Co(C12H13)2 (C12H13 is Cc1cc2c(C)ccc(C)[c-]2c1) in P-1, COD 2012197", "rev-vdW-DF2": 126.6, "r²SCAN-D4": 113.7, "r²SCAN+rVV10": 130.6, "PBE0-D4": 109.8}, {"member": "Co(C13H15)2 (C13H15 is CC(C)(C)[c-]1ccc2ccccc21) in P2_1/c, COD 8102178", "rev-vdW-DF2": 140.0, "r²SCAN-D4": 126.3, "r²SCAN+rVV10": 146.7, "PBE0-D4": 120.5}, {"member": "Co(C17H23)2 (C17H23 is CC(C)(C)c1c[c-](C(C)(C)C)c2ccccc12) in P2_1/c, COD 7030243", "rev-vdW-DF2": 155.5, "r²SCAN-D4": 138.0, "r²SCAN+rVV10": 163.5, "PBE0-D4": 131.6}, {"member": "Co(C15H23Si2)2 (C15H23Si2 is C[Si](C)(C)c1cc([Si](C)(C)C)[c-]2ccccc12) in P2_1/c, COD 4333984", "rev-vdW-DF2": 160.3, "r²SCAN-D4": 142.2, "r²SCAN+rVV10": 163.0, "PBE0-D4": 140.7}], "agreement": {"margin": 2.0, "all methods": {"on_each_member's_sign": {"agree": 6, "disagree": 0}, "on_each_pair's_order": {"agree": 14, "disagree": 0, "too_close_to_tell": 1}}, "r²SCAN-D4 against rev-vdW-DF2": {"on_each_member's_sign": {"agree": 6, "disagree": 0}, "on_each_pair's_order": {"agree": 15, "disagree": 0}, "mean_difference": -14.1, "mean_absolute_difference_as_percent_of_the_mean_size": 10.8, "mean_absolute_difference_in_changes_between_members_as_percent_of_their_mean_size": 13.1}, "r²SCAN+rVV10 against rev-vdW-DF2": {"on_each_member's_sign": {"agree": 6, "disagree": 0}, "on_each_pair's_order": {"agree": 14, "disagree": 0, "too_close_to_tell": 1}, "mean_difference": 4.93, "mean_absolute_difference_as_percent_of_the_mean_size": 3.8, "mean_absolute_difference_in_changes_between_members_as_percent_of_their_mean_size": 6.8}, "PBE0-D4 against rev-vdW-DF2": {"on_each_member's_sign": {"agree": 6, "disagree": 0}, "on_each_pair's_order": {"agree": 15, "disagree": 0}, "mean_difference": -18.6, "mean_absolute_difference_as_percent_of_the_mean_size": 14.2, "mean_absolute_difference_in_changes_between_members_as_percent_of_their_mean_size": 18.0}}}, {"quantity": "the temperature at which the crystal's vapour pressure is 133 Pa, in K", "methods_and_checks": ["Plane-wave PAW DFT in VASP 6.6.1, at 520 eV, without spin–orbit coupling. rev-vdW-DF2 relaxed the crystal, with its cell and in its starting symmetry unless a mode at Γ proved clearly unstable, and the free molecule. r²SCAN-D4, r²SCAN+rVV10 and, in all but the dearest crystals, PBE0-D4 are single points on those structures. The compound is taken to stay this crystal and to evaporate whole: melting, other crystal forms, the loss of a ligand and decomposition weren't calculated, so a value doesn't show that it can be sublimed. Every method shares rev-vdW-DF2's harmonic vibrations. The crystal has no thermal expansion or disorder, which overstates the entropy of sublimation and the pressure. The gas is ideal, with one conformer and any mirror image. Above its melting point the real pressure is the liquid's, which is lower. In a check against measurements, rev-vdW-DF2 met our marks for enthalpies and temperatures, but missed our mark for changes between like compounds. They're mostly halides, carbonyls, cyclopentadienyls and β-diketonates, with no amide or alkoxide. Some vibrations, single points and gases' shapes were redone after its first scores. On 69 measured crystals the enthalpy's mean error was 13% in rev-vdW-DF2, 13% in r²SCAN-D4, 19% in r²SCAN+rVV10 and 11% in PBE0-D4, with biases of +8%, +3%, +17% and +3%. Part of that is the measurements', as two of one compound differ by 13% on average, in the 39 that have several. In rev-vdW-DF2 the change between 92 like pairs was off by 14 kJ/mol (81% of its mean size), with the right sign in 40 of the 53 changes of 10 kJ/mol or more. On 29, the kelvins at which a measured pressure is reached were off by 8%, 12%, 8% and 12%, in that order of methods, and the pressures by a mean 1.0, 1.6, 1.0 and 1.7 powers of ten. For the 16 metal-organics, hypothetical packings included, log10 of the calculated pressure over the measured one averaged +1.2, +1.9, +0.1 and +2.4, and 9 M(acac)3's entropies of sublimation were 12 to 20% too high, which r²SCAN+rVV10's high enthalpies offset. Hypothetical packings were off by 24% in 25 enthalpies and 15% in 6 temperatures, in rev-vdW-DF2. The worst temperature, ZrBr4's, was off by -44%."], "members": [{"member": "Co(C5H5)2 (C5H5 is c1cc[cH-]c1) in P2_1/c, hypothetical, packed as its analogue in COD 2101932", "note": "One k-point may be too few for the crystal's vibrations (its gap is 0.3 eV, and their cell has forces of up to 0.03 eV/Å), so the entropy and its lowest modes are less sure.", "rev-vdW-DF2": 327.0, "r²SCAN-D4": 294.0, "r²SCAN+rVV10": 344.0, "PBE0-D4": 289.0}, {"member": "Co(C5Me5)2 (C5Me5 is Cc1c(C)c(C)[c-](C)c1C) in Cmce, COD 2221501", "note": "The crystal has an imaginary mode, of 120i cm⁻¹, so the entropy is less sure. Free Co(C5Me5)2 has 1 mode under 15 cm⁻¹ in size. Unless it's only a group's turning, such a mode swings too far in the harmonic model, and each may overstate the pressure two to four times.", "rev-vdW-DF2": 420.0, "r²SCAN-D4": 364.0, "r²SCAN+rVV10": 436.0, "PBE0-D4": 335.0}], "agreement": {"margin": 5.0, "all methods": {"on_each_member's_sign": {"agree": 2, "disagree": 0}, "on_each_pair's_order": {"agree": 1, "disagree": 0}}, "r²SCAN-D4 against rev-vdW-DF2": {"on_each_member's_sign": {"agree": 2, "disagree": 0}, "on_each_pair's_order": {"agree": 1, "disagree": 0}, "mean_difference": -44.5, "mean_absolute_difference_as_percent_of_the_mean_size": 11.9, "mean_absolute_difference_in_changes_between_members_as_percent_of_their_mean_size": 24.7}, "r²SCAN+rVV10 against rev-vdW-DF2": {"on_each_member's_sign": {"agree": 2, "disagree": 0}, "on_each_pair's_order": {"agree": 1, "disagree": 0}, "mean_difference": 16.5, "mean_absolute_difference_as_percent_of_the_mean_size": 4.4, "mean_absolute_difference_in_changes_between_members_as_percent_of_their_mean_size": 1.1}, "PBE0-D4 against rev-vdW-DF2": {"on_each_member's_sign": {"agree": 2, "disagree": 0}, "on_each_pair's_order": {"agree": 1, "disagree": 0}, "mean_difference": -61.5, "mean_absolute_difference_as_percent_of_the_mean_size": 16.5, "mean_absolute_difference_in_changes_between_members_as_percent_of_their_mean_size": 50.5}}}]}